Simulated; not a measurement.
{"step": "CH3CHC* → CH2CHC* + H*", "face": "Ir(211)", "about": "Part of a network of reactions for the thermal atomic layer deposition of Ir on itself. The slab was cut from the crystal at rev-vdW-DF2's lattice (a = 3.859 Å), and is 8.5 Å thick, with its lowest 50% of atoms held. It has (111) terraces three atoms wide, between (100) steps. In rev-vdW-DF2's tests of this slab with Cl, CO and an adatom, a finer k-mesh than the energies' moved an energy of adsorption by up to 0.008 eV (0.4%), a wider cell (where the site was the same) by 0.009 eV (0.5%), and more held layers by 0.02 eV (1.2%), where the percentages are of those energies' mean size.", "method": "Plane-wave PAW DFT in our DFT code. rev-vdW-DF2 made the structures and vibrations, from starts that learned potentials proposed, and r²SCAN+rVV10, optB88-vdW and RPBE are single points on those structures. optB88-vdW is close kin to rev-vdW-DF2, so their agreement shows little, and RPBE has no dispersion, so it binds large fragments too weakly. A star marks what is adsorbed. Each fragment is alone in its cell on a clean face, where a film that grows is crowded and rough. Energies are electronic, with no zero-point energy unless they say so. The slab is Ir72, with its lowest 36 atoms held, in a cell of 1.09 nm² by 25 Å, with a dipole correction. Its k-mesh is 2×2 shifted for structures and 3×3 shifted for energies, which are extrapolated from a Gaussian smearing of 0.2 eV. Each energy had a search for lower electronic states. rev-vdW-DF2's also tested for a magnet, and the other methods have spin only where it found one. Wavenumbers are with the slab held still, so by the reduced mass the stretch of a bond to one of its atoms is too low, by up to about half where that atom is much the lighter. Reactants and products are each at their lowest found, and apart, from runs that aren't among those timed here. Atoms count as bonded within 1.22 times the sum of their covalent radii plus 0.1 Å, and hollows of different stacking aren't told apart.", "search": "The learned potential PET-MAD began 18 scans and 40 guesses with the bonds half made, and refined the lowest, which it also tried at 24 other places. Another learned potential climbed from 32 copies of the lowest tops. DFT tried 4 of the lowest paths, and a lower one may exist. Moves between sites and conformers are taken to be faster than the step. One calculator jumped between all these structures, which is the likely cause of any warning on its trajectory's energy.", "known_errors": ["Against 15 barriers of small molecules on Ru, Rh, Ir and NiAl, derived from measurements (three are those of functionals that match molecular beams, one of them RPBE), the mean absolute error was 0.41 eV (46% of the mean size) in rev-vdW-DF2, 0.50 (55%) in r²SCAN+rVV10, 0.35 (39%) in optB88-vdW and 0.16 (18%) in RPBE. On average rev-vdW-DF2 put the 7 from the gas 0.56 eV (77%) too low, the 5 splittings on the surface 0.29 eV (31%) too low and the 3 recombinations 0.28 eV (22%) too high. In rev-vdW-DF2, 29 differences between them of over 0.2 eV (0.87 on average) were 58% off, and 86% had the right sign. So rev-vdW-DF2 missed our pass mark (0.2 eV and 25%, with differences under 50% off and 85% right in sign). RPBE met it. Trends between faces are barely tested. No measured case had a halogen, a precursor or a large ligand, or was on Mo or a silicide.", "A random 162 steps were searched again on PET-MAD alone, about three times as hard and from another seed. In rev-vdW-DF2 its top was over 0.1 eV lower (about 14% of a typical barrier) in 24, and that much higher in 11. Only 10 of the lower ones were converged saddles that lead to the products, and those were at most 0.5 eV lower.", "As a test of the program alone, VASP made r²SCAN+rVV10 single points on the same structures for 1099 steps of smaller fragments without spin. Its barriers differed from our DFT code's by a mean 0.004 eV (0.6% of their mean size), and by at most 0.03."], "outcome": "The top is a saddle that was converged on DFT's forces, with a negative curvature along its mode. DFT relaxations from its two sides gave the structures before and after it. Those could stop at 0.05 eV/Å, so either may be a shelf and no true minimum.", "top_above_the_reactants_eV": {"rev-vdW-DF2": 0.45, "r²SCAN+rVV10": 0.39, "optB88-vdW": 0.59, "RPBE": 0.78, "range": "0.39 eV, 71% of their mean size (0.20 eV without RPBE)"}, "reaction_energy_eV": {"rev-vdW-DF2": -0.57, "r²SCAN+rVV10": -0.7, "optB88-vdW": -0.43, "RPBE": -0.21, "range": "0.49 eV, 103% of their mean size (0.27 eV without RPBE)", "signs": "agree"}, "rates": {"about": "By transition-state theory, at kT/h over the highest in free energy of the top and the two sides, with no tunnelling, diffusion or count of equivalent paths. Where two fragments meet, a constant is per site, and is to be multiplied by both coverages. The adsorbate's atoms vibrate harmonically on a rigid slab, with imaginary modes and those under 50 cm⁻¹ raised to that, which understates the entropy of what is loosely bound.", "°C": [200, 300, 400], "forward": {"rev-vdW-DF2_zero_point_change_to_the_top_eV": -0.13, "rev-vdW-DF2_prefactor_over_the_top_at_300_°C_per_s": "1.9e+12", "log10_rate_constant_per_s": {"rev-vdW-DF2": [8.9, 9.5, 10.0], "r²SCAN+rVV10": [9.6, 10.1, 10.4], "optB88-vdW": [7.4, 8.3, 8.9], "RPBE": [5.4, 6.6, 7.5], "range": [4.2, 3.5, 2.9], "range_without_RPBE": [2.2, 1.8, 1.5]}}, "backward": {"rev-vdW-DF2_zero_point_change_to_the_top_eV": 0.01, "rev-vdW-DF2_prefactor_over_the_top_at_300_°C_per_s": "9.9e+12", "log10_rate_constant_per_s": {"rev-vdW-DF2": [2.0, 4.0, 5.4], "r²SCAN+rVV10": [1.3, 3.4, 4.8], "optB88-vdW": [2.0, 4.0, 5.4], "RPBE": [2.4, 4.3, 5.6], "range": [1.1, 0.9, 0.8], "range_without_RPBE": [0.7, 0.6, 0.6]}}}, "in_rev-vdW-DF2": {"apart": {"CH3CHC*": "C to 3 Ir; C to 1 Ir", "CH2CHC*": "C to 3 Ir; C to 1 Ir (×2)", "H*": "H to 2 Ir"}, "along_the_path": {"before": {"eV_against_the_top_on_the_structures_mesh": -0.21, "parting_C4–H7_Å": 1.12, "bonded": "C to 3 Ir; C to 1 Ir"}, "top": {"eV_against_the_top_on_the_structures_mesh": 0.0, "parting_C4–H7_Å": 1.43, "bonded": "C to 3 Ir; C to 1 Ir (×2); H to 1 Ir"}, "after": {"eV_against_the_top_on_the_structures_mesh": -0.78, "parting_C4–H7_Å": 2.41, "bonded": "C to 3 Ir; C to 1 Ir (×2); H to 2 Ir"}}, "at_the_top": {"bonds_to_the_slab_Å": {"C1–Ir(s)": [2.03, 2.04, 2.04], "C2–Ir(s)": [2.25], "C4–Ir(s)": [2.27], "H7–Ir(s)": [1.67]}, "own_bonds_Å": {"C1–C2": 1.47, "C2–H3": 1.1, "C2–C4": 1.51, "C4–H5": 1.1, "C4–H6": 1.1}, "bader_charge_e": -0.32, "bader_charges_e": {"C1": -0.36, "C2": -0.06, "H3": 0.06, "C4": -0.09, "H5": 0.07, "H6": 0.05, "H7": 0.02}, "work_function_eV": {"clean": 5.53, "with_it": 4.9}, "d_band_centre_of_the_bonded_atoms_when_clean_eV": -2.1, "largest_move_of_a_slab_atom_Å": 0.15, "wavenumbers_cm-1": "706i 156 254 329 364 413 492 565 590 822 855 964 1090 1104 1159 1259 1394 1972 2944 2957 3022", "structure_Å": "C1 0.00 0.00 0.13; C2 -0.34 -0.90 1.24; H3 0.50 -1.16 1.90; C4 -1.64 -0.61 1.95; H5 -1.86 0.46 2.07; H6 -1.67 -1.12 2.93; H7 -2.90 -1.24 1.74; Ir(s) 0.85 -1.07 -1.38; Ir(s) -1.33 0.68 -1.26; Ir(s) 1.16 1.51 -0.58; Ir(s) -0.64 -2.78 0.04; Ir(s) -2.82 -1.12 0.08"}}, "run_times": ["a search for a fragment's poses with the learned potential PET-MAD (79 atoms): 1,007 s on 16 vCPUs (Intel Xeon).", "a search for a step's saddles with the learned potential PET-MAD (79 atoms): 1,448 s on 16 vCPUs (Intel Xeon).", "rev-vdW-DF2 search for a saddle and its ends in our DFT code, with the learned potential PET-MAD choosing the steps, 2 runs (79 atoms): 1,319 to 1,791 s each on 16 vCPUs (AMD EPYC, Intel Xeon).", "rev-vdW-DF2 relaxation of a slab in our DFT code (72 atoms): 37 s on 16 vCPUs (AMD EPYC).", "rev-vdW-DF2 single point on a slab in our DFT code, with a search for lower electronic states, 3 runs (72 to 79 atoms): 23 to 579 s each on 16 vCPUs (AMD EPYC).", "r²SCAN+rVV10 single point on a slab in our DFT code, with a search for lower electronic states, 2 runs (72 to 79 atoms): 120 to 164 s each on 16 vCPUs (AMD EPYC).", "optB88-vdW single point on a slab in our DFT code, with a search for lower electronic states, 2 runs (72 to 79 atoms): 48 to 105 s each on 16 vCPUs (AMD EPYC, Intel Xeon).", "RPBE single point on a slab in our DFT code, with a search for lower electronic states, 2 runs (72 to 79 atoms): 37 to 155 s each on 16 vCPUs (AMD EPYC, Intel Xeon).", "searches for saddles and their ends with a learned potential, and not DFT (79 atoms): 26 s on one shared H100.", "rev-vdW-DF2 force constants of an adsorbate by finite differences in our DFT code, 2 runs (79 atoms): 435 to 549 s each on 16 vCPUs (AMD EPYC, Intel Xeon)."]}